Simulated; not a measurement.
{"property": "capture of carriers at a defect's level", "host": "monoclinic HfO₂", "formula": "HfO2", "space_group": "P2_1/c", "defect": "C on a site of O next to Zr on a site of Hf", "symbol": "C_O–Zr_Hf", "level": "(+1/0)", "lies_on": "site 2 of O's 2 kinds (3 Hf at a mean 2.08 Å in the crystal)", "method": "Every value is calculated by DFT, and not measured, in our plane-wave PAW DFT code. Each is under its method's name: the screened hybrid HSE06; DD-r²SCAN, which is r²SCAN with a share of 1/ε∞ = 0.22 of unscreened exact exchange; the middle-range hybrid HISS; or plain r²SCAN, whose gap is too narrow. The cell has 144 sites, on r²SCAN's lattice, with one mean-value k-point and smooth cutoffs centred on 510 eV (HSE06 and HISS) and 540 eV (DD-r²SCAN and r²SCAN). Each charge's start came from a search of many sites, shapes and spins in r²SCAN and HSE06, on an earlier build. HSE06 relaxed those starts. To find two states that a downhill path joins, one charge's structure is then given the other charge and relaxed. Each method relaxed both states at those spins, and followed each along the line through the minima, with closed shells kept unpolarised. Lower electronic states were searched for at both minima's structures, and not at the other points. The points take a looser SCF tolerance than the default, which moved a test's energy by under 0.2 meV. Where the carrier leaves its orbital on the defect, the difference of the two curves is extended as a straight line. Levels have Kumagai and Oba's correction (Phys. Rev. B 89, 195205), and count from that method's own band edges. The ions beyond the cell are added, as a second vibration that a point charge displaces, to the relaxation energies, Huang–Rhys factors, light, barriers and cross-sections. Cross-sections follow Alkauskas, Yan and Van de Walle (Phys. Rev. B 90, 075202), on each method's anharmonic curves. All take HSE06's electron–phonon coupling with the bands within 26 meV of the edge, uncorrected for the cell's charge, and a point charge's Sommerfeld factor at HSE06's harmonic mean mass. That analysis is by our own code. There is no spin–orbit coupling, dispersion term, vibrational entropy or narrowing of the gap by vibrations.", "lab_check": {"result": "This kind missed most of the marks that were set before it was compared with measurements. Only its levels passed. The figures are HSE06's, mostly for Si, Ge and GaN, and no gate oxide or silicon nitride was checked.", "levels": "Passed in HSE06 and DD-r²SCAN, and missed in the other two. 55 of 57 were found, and missed by 0.13 eV on average (10% of the gap), and by up to 0.67. DD-r²SCAN's missed by 0.13, HISS's by 0.18 and r²SCAN's by 0.28. Differences within a host missed by 0.14 eV, which is 90% of their mean size, though those over 0.2 eV had the right sign in 93% of pairs. The only three in oxides (Ga₂O₃ and ZnO) were all about 0.4 eV too shallow (34 to 71% of their depth). HSE06's gaps of GaN and AlN are 8% too narrow, and the other hybrids' 5 to 16% too wide. Oxides' gaps may be further off.", "relaxation_energies": "Missed. 20 were too large by 0.17 eV on average (53% of the measured mean), as an offset and not a factor, and the other hybrids' were larger still. In GaN about 0.07 eV of that comes from how the measured ones are defined. Changes within a host were good to 28%, and those over 0.1 eV had the right sign in 96% of pairs. Ten phonon energies were 37% too low, largely as they leave out the ions beyond the cell.", "light": "Missed. All 16 energies were too low, by 0.45 eV on average (17%; DD-r²SCAN's missed by 12% and HISS's by 11%) and by up to 1.3 in ZnO, though changes over 0.2 eV within a host all had the right sign. Ten widths in GaN were within 11% on average, but their order was unreliable.", "cross_sections": "Missed badly. 30 of 44 got a value. The 16 that release under three times their relaxation energy were off by a median factor of 10, and by up to 10⁵. The other 14 were off by a median factor of about 6,000, and by up to 10¹⁰ or more, nearly all too low, as were all 7 at attractive centres.", "barriers": "Missed. The cross-sections' own had a value for only 11, which missed by 0.02 eV on average, or as much as their size. Of the 16 classical barriers on the curves, 8 were under 0.1 eV, and the rest were 0.12 to 2.3 eV. So a high barrier or a small cross-section here doesn't show that the real capture is slow."}, "known_error": "A random sample, of 69 levels of 25 defects, was repeated in HSE06 in a cell about twice as large, at one k-point. In gaps over 2 eV the levels moved by 0.3% of the gap on average, the relaxation energies by 1.5% of their mean and the barriers by 5% of theirs. In narrower gaps those were 1.3%, 7% and 27%, the last mostly in a few cases. Cross-sections typically moved under twofold, but at worst by over 10⁵ (in Ge). By the later, fuller set of those repeats, about one in nine distances between the minima, and one in seven Huang–Rhys factors, moved by 10% or more. Searching 26 crossings in all coordinates changed their barriers by about 20% of their mean, and lowered 5 by over 0.1 eV. In a small cell, VASP's HSE06 repeated 172 sums of the two relaxation energies to 0.3% of their mean in the wider gaps, and to 0.5% in the narrower. In one more it ended in another electronic state, and was 55% higher. A barrier that rests on an extended curve is rough. Searching 61 defects again, with three times the random moves, found a lower state at 7 of their 183 stable charges (4%).", "definitions": "Q is the mass-weighted distance along the straight line from the higher charge's minimum (x = 0) to the lower's (x = 1). A charge's relaxation energy is its energy at the other's structure above its own minimum. Its phonon energy is from the cell's curvature along Q about that minimum, and its Huang–Rhys factor counts the phonons in its relaxation. A barrier on the curves is the least classical energy at which the two states meet, with the carrier at its band's edge. Tunnelling or a crossing off the line can make a real activation energy far lower, and a repulsive centre's field adds to it. Marcus's is (released − λ)²/4λ, for the mean relaxation energy λ, where the two are within twofold. A capture is inverted if it releases more than the final charge's relaxation energy. Light's energies are vertical ones, between the level and that band's edge. They're given where they lie in the gap and both charges keep the carrier on the defect, and don't show that it glows. A width is at half height, for a Gaussian. It takes one vibration along the line for all those in the cell, and so is narrower than they would give wherever soft and stiff ones both take part. A cross-section is for direct capture by many phonons alone, into one final structure, and is the coefficient over √(3kT/m), with the density-of-states mass. It leaves out capture through excited or hydrogen-like states, other vibrations, Auger capture and light, so a real one can be far larger. The carrier is taken to be in its band, though many oxides trap holes by themselves. A host's atom between the sites, with an empty site beside it, has sometimes just swung aside by about 1 Å, with its bonds whole. A small v is a vacancy.", "notes_with_values_in_HSE06_unless_they_name_another_method": ["In this host HSE06 traps a hole with no defect, about 0.11 eV from its band's edge. So a defect binds one only by as much as its level is deeper than that.", "Some of these results are doubtful; see the notes after them."], "band_gap_eV": {"HSE06": 5.72, "DD-r²SCAN": 6.58, "HISS": 6.58, "r²SCAN": 4.59}, "level_above_valence_band_eV": {"HSE06": 3.37, "DD-r²SCAN": 3.92, "HISS": 4.11, "r²SCAN": 2.59}, "distance_between_the_minima_u½Å": {"HSE06": 4.75, "DD-r²SCAN": 4.7, "HISS": 4.83, "r²SCAN": 4.59}, "longest_move_of_an_atom_Å": {"HSE06": 0.46, "DD-r²SCAN": 0.45, "HISS": 0.47, "r²SCAN": 0.43}, "part_of_each_relaxation_energy_from_ions_beyond_the_cell_eV": 0.28, "states": [{"charge": 1, "net_spin_μB": 1, "structure_in_HSE06": "One Zr lies on a 7-fold site of Hf, with 6 O at 2.07 to 2.22 Å and 1 C at 2.14 Å. One C lies 0.89 Å from a 3-fold site of O, with 1 O at 1.44 Å, 1 Zr at 2.14 Å and 1 Hf at 2.21 Å. Those two atoms are 2.14 Å apart.", "relaxation_energy_eV": {"HSE06": 1.45, "DD-r²SCAN": 1.51, "HISS": 1.59, "r²SCAN": 1.36}, "phonon_energy_meV": {"HSE06": 20, "DD-r²SCAN": 21, "HISS": 21, "r²SCAN": 20}, "Huang_Rhys_factor": {"HSE06": 62.0, "DD-r²SCAN": 62.0, "HISS": 65.0, "r²SCAN": 58.0}}, {"charge": 0, "net_spin_μB": 0, "structure_in_HSE06": "One Zr lies on a 7-fold site of Hf, with 6 O at 2.11 to 2.21 Å and 1 C at 2.15 Å. One C lies between the sites, with 1 O at 1.54 Å, 1 Zr at 2.15 Å and 2 Hf at 2.24 to 2.35 Å. A 3-fold site of O is empty, 2.15 Å from the Zr and 1.29 Å from the C. Those two atoms are 2.15 Å apart.", "relaxation_energy_eV": {"HSE06": 1.32, "DD-r²SCAN": 1.35, "HISS": 1.39, "r²SCAN": 1.24}, "phonon_energy_meV": {"HSE06": 27, "DD-r²SCAN": 28, "HISS": 28, "r²SCAN": 26}, "Huang_Rhys_factor": {"HSE06": 41.0, "DD-r²SCAN": 42.0, "HISS": 43.0, "r²SCAN": 39.0}}], "electron_capture": {"reaction": "C_O–Zr_Hf(+1) + e⁻ → C_O–Zr_Hf(0)", "centre": "attractive", "energy_released_eV": {"HSE06": 2.35, "DD-r²SCAN": 2.66, "HISS": 2.46, "r²SCAN": 2.0}, "Marcus's_barrier_eV": {"HSE06": 0.17, "DD-r²SCAN": 0.27, "HISS": 0.16, "r²SCAN": 0.09}, "emitted_light_eV": {"HSE06": 1.04, "DD-r²SCAN": 1.31, "HISS": 1.07, "r²SCAN": 0.76}, "its_width_at_0_K_eV": {"HSE06": 0.43, "DD-r²SCAN": 0.43, "HISS": 0.43, "r²SCAN": 0.43}, "absorbed_light_that_frees_the_carrier_eV": {"HSE06": 3.8, "DD-r²SCAN": 4.17, "HISS": 4.05, "r²SCAN": 3.36}, "doubts_on_the_cross_section": "The coupling is that of one of several orbitals of nearly the same energy, so the carrier's own may differ. With the coupling at C_O–Zr_Hf(+1) instead, HSE06 gives 1e-19 cm². An attractive centre often captures much faster through its hydrogen-like states.", "direct_multiphonon_cross_section_at_300_K_cm²": {"HSE06": 7.9e-18, "DD-r²SCAN": 9.4e-20, "HISS": 4.6e-18, "r²SCAN": 4e-16}, "its_range_among_the_hybrids_in_decades": 1.9, "in_HSE06": {"coupling_eV_per_u½Å": 0.01, "coupling_taken_at": "C_O–Zr_Hf(0)", "Sommerfeld_factor_at_300_K": 10.0, "coefficient_at_300_K_cm³_per_s": 7.4e-11, "cross_section_cm²": {"150 K": 5e-18, "450 K": 1.7e-17}, "its_activation_energy_near_300_K_eV": 0.04}}, "hole_capture": {"reaction": "C_O–Zr_Hf(0) + h⁺ → C_O–Zr_Hf(+1)", "centre": "neutral", "energy_released_eV": {"HSE06": 3.37, "DD-r²SCAN": 3.92, "HISS": 4.11, "r²SCAN": 2.59}, "barrier_rests_on_an_extended_curve_in": "HSE06, DD-r²SCAN, HISS and r²SCAN", "Marcus's_barrier_eV": {"HSE06": 0.71, "DD-r²SCAN": 1.09, "HISS": 1.16, "r²SCAN": 0.32}, "emitted_light_eV": {"HSE06": 1.92, "DD-r²SCAN": 2.41, "HISS": 2.52, "r²SCAN": 1.23}, "its_width_at_0_K_eV": {"HSE06": 0.52, "DD-r²SCAN": 0.53, "HISS": 0.53, "r²SCAN": 0.49}, "absorbed_light_that_frees_the_carrier_eV": {"HSE06": 4.68, "DD-r²SCAN": 5.27, "HISS": 5.5, "r²SCAN": 3.83}, "direct_multiphonon_cross_section_at_300_K_cm²": {"HSE06": 2.8e-24, "DD-r²SCAN": "under 1e-24", "HISS": "under 1e-24", "r²SCAN": 6e-20}, "in_HSE06": {"coupling_eV_per_u½Å": 0.0033, "coupling_taken_at": "C_O–Zr_Hf(+1)", "Sommerfeld_factor_at_300_K": 1.0, "coefficient_at_300_K_cm³_per_s": 1.8e-17, "cross_section_cm²": {"150 K": "under 1e-24", "450 K": 4.1e-23}, "its_activation_energy_near_300_K_eV": 0.15}}, "agreement_between_methods": {"the_level_lies": {"in the gap's upper half": "HSE06, DD-r²SCAN, HISS and r²SCAN"}, "the_lower_barrier_on_the_curves_is": {"the electron's": "HSE06, DD-r²SCAN, HISS and r²SCAN"}, "the_electron's_capture_is": {"inverted": "HSE06, DD-r²SCAN, HISS and r²SCAN"}, "the_hole's_capture_is": {"inverted": "HSE06, DD-r²SCAN, HISS and r²SCAN"}, "range_of_λ_among_the_hybrids_as_percent_of_its_mean": 7}, "atoms_in_HSE06": {"orbital_that_takes_the_carrier": "By Löwdin's projections at x = 0.5 and one k-point, which can make like atoms differ, it has 52% on C1 (mostly p), 9% on Hf2 (mostly d), 8% on Zr1 (mostly d), 6% on Hf1 (mostly d) and 5% on O1 (mostly p), and 2% on the half of the atoms that is furthest from the defect.", "bonds_and_near_distances_that_change_most_Å_from_+1_to_0": ["Hf2–C1 2.988 → 2.353", "Hf3–C1 3.003 → 3.322", "O10–Hf2 2.150 → 2.306", "Hf2–O9 2.167 → 2.312", "Hf4–O1 2.213 → 2.099", "Hf2–O1 2.207 → 2.094"], "columns": "atom | place at x = 0, in Å from the defect's middle | move to x = 1, in Å | moments at x = 0 and 1, in μB | Bader charges likewise", "nearest_atoms": ["Zr1 | -0.64 -0.85 -0.11 | 0.06 0.07 0.05 | 0.07 0.00 | 2.54 2.52", "C1 | 0.64 0.85 0.11 | -0.20 0.19 0.36 | 0.56 0.00 | -0.52 -1.00", "O1 | 0.49 0.29 1.43 | -0.07 -0.25 0.22 | 0.09 0.00 | -1.27 -1.22", "O2 | -1.21 -2.25 -1.52 | 0.02 0.03 0.01 | 0.00 0.00 | -1.40 -1.41", "O3 | 1.19 -1.83 0.23 | 0.06 0.02 -0.03 | 0.03 0.00 | -1.36 -1.37", "O4 | -1.61 -2.28 1.18 | 0.01 0.01 -0.01 | 0.00 0.00 | -1.40 -1.40", "O5 | -2.08 0.39 0.96 | -0.11 -0.03 -0.02 | 0.01 0.00 | -1.41 -1.41", "O6 | -1.56 0.32 -1.71 | 0.05 0.02 0.01 | 0.01 0.00 | -1.41 -1.41", "Hf1 | 2.49 1.93 -0.41 | -0.14 -0.06 0.07 | 0.05 0.00 | 2.68 2.65", "O7 | 3.15 0.41 0.92 | -0.02 -0.03 0.02 | 0.01 0.00 | -1.39 -1.40", "O8 | 1.31 3.52 0.18 | 0.03 0.08 -0.04 | 0.03 0.00 | -1.35 -1.35", "Hf2 | -0.97 1.52 2.54 | 0.11 0.01 -0.16 | 0.03 0.00 | 2.78 2.68", "Hf3 | -0.11 1.51 -2.72 | -0.01 0.01 -0.04 | 0.01 0.00 | 2.75 2.73", "Hf4 | 2.04 -1.16 2.07 | 0.03 -0.04 0.02 | 0.02 0.00 | 2.77 2.76", "O9 | -2.49 0.34 3.54 | 0.01 0.00 -0.01 | 0.00 0.00 | -1.41 -1.41", "O10 | -1.99 2.98 3.73 | -0.01 0.03 -0.02 | 0.00 0.00 | -1.40 -1.41"]}, "curves_in_HSE06": {"columns": "x | Q in u½Å | the cell's energy in eV above its own minimum, of C_O–Zr_Hf(+1) | of C_O–Zr_Hf(0). Brackets mark a point that the curve leaves out, as one charge's electrons are changing their state there or before it, and a dash one that wasn't obtained.", "points": ["-1.38 | -6.54 | 2.616 | (4.488)", "-1.04 | -4.96 | 1.422 | 3.191", "-0.72 | -3.40 | 0.627 | 2.268", "-0.37 | -1.74 | 0.153 | 1.583", "0.00 | 0.00 | 0.000 | 1.031", "0.25 | 1.19 | 0.066 | 0.679", "0.50 | 2.37 | 0.265 | 0.355", "0.75 | 3.56 | 0.618 | 0.104", "1.00 | 4.75 | 1.169 | 0.000", "1.30 | 6.19 | (1.790) | 0.225", "1.48 | 7.02 | – | 0.644", "1.67 | 7.91 | – | 1.455", "1.84 | 8.72 | – | 2.665"]}, "host_crystal": {"primitive_cell_Å": ["5.1136 0.0000 -0.0068", "0.0000 5.1816 0.0000", "-0.8647 0.0000 5.2237"], "supercell_matrix": [[-1, 2, -1], [1, 2, 1], [2, -1, -1]], "nearest_image_Å": 12.4, "means_over_directions_in_r²SCAN": {"optical_permittivity": 4.55, "static_permittivity": 17.6, "mean_longitudinal_optical_phonon_meV": 83}, "masses_of_one_band_and_valley_in_HSE06": {"electron": {"density_of_states": 1.6, "harmonic_mean": 1.3}, "hole": {"density_of_states": 3.1, "harmonic_mean": 2.7}}}, "notes_on_the_results": {"notes_with_values_in_HSE06_unless_they_name_another_method": ["This C_O–Zr_Hf(0) lies 0.25 eV above the lowest that was found at that charge, which lies on site 1 of O's 2 kinds (4 Hf at a mean 2.20 Å in the crystal). The level between the two charges' lowest states, which needs a change of site, is at 3.12 eV from the valence band's edge.", "In C_O–Zr_Hf(0), C has left its site.", "C_O–Zr_Hf(0) is never the lowest charge (a negative U), by at least 0.13 eV: +1 and -2 are equal at 2.99 eV from the valence band's edge, though their lowest states and its own aren't all on one kind of site."]}, "run_times": ["HSE06 relaxation and search for lower electronic states in our DFT code, 4 runs (144 atoms): 35 to 42 s each on one H100.", "HSE06 in our DFT code: both charges' relaxations, the points of both curves, and the searches for lower electronic states (144 atoms): 284 s on one H100.", "HSE06 relaxation of the perfect supercell, and band edges in the primitive cell, in our DFT code (144 atoms): 19 s on one H200.", "HSE06 electron–phonon couplings with the band edges in our DFT code (144 atoms): 164 s on one H100.", "DD-r²SCAN in our DFT code: both charges' relaxations, the points of both curves, and the searches for lower electronic states (144 atoms): 310 s on one H100.", "DD-r²SCAN relaxation of the perfect supercell, and band edges in the primitive cell, in our DFT code (144 atoms): 17 s on one H200.", "HISS in our DFT code: both charges' relaxations, the points of both curves, and the searches for lower electronic states (144 atoms): 310 s on one H100.", "HISS relaxation of the perfect supercell, and band edges in the primitive cell, in our DFT code (144 atoms): 49 s on one H200.", "r²SCAN in our DFT code: both charges' relaxations, the points of both curves, and the searches for lower electronic states (144 atoms): 1,735 s on 32 vCPUs (AMD EPYC 9755).", "r²SCAN relaxation of the perfect supercell, and band edges in the primitive cell, in our DFT code (144 atoms): 20 s on 32 vCPUs (AMD EPYC)."]}